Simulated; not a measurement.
{"formula": "Ca2BiAs2", "space_group": "P4/mbm", "property": "band gap", "method": {"name": "HSE06, without phonons or spin–orbit coupling, but for the values that name the coupling", "program": "dft", "known_error": "In our tests HSE06 closed several narrow gaps, of up to 0.3 eV, and an optical one of 0.75 eV. A zero can also be false where the real crystal has a lower symmetry."}, "values": {"band_gap_eV": 0.0, "band_gap_with_spin_orbit_eV": 0.0}, "structure": {"cell": {"a": 7.987, "c": 3.976}, "sites": [["Ca", "4g", 0.1459, 0.6459, 0], ["Bi", "2b", 0, 0, 0.5], ["As", "4h", 0.3398, 0.8398, 0.5]], "relaxed_in": "r²SCAN+rVV10", "starting_structure": "a calculated one from the Alexandria database"}, "ground_state": {"method": "r²SCAN+rVV10", "program": "dft", "energy_above_hull_meV_per_atom": 89, "band_gap_eV": 0.0, "band_gap_with_spin_orbit_eV": 0.0, "magnetic_order": "none"}, "notes_on_the_results": {"notes": ["When HSE06 is made self-consistent with spin–orbit coupling, there is still no gap."]}, "run_times": {"this_property": ["HSE06 single point with band energies (10 atoms, 64 k-points, bands at 3 k-points): 26 s on 16 vCPUs (AMD EPYC).", "r²SCAN+SOC single point with band energies (10 atoms, 108 k-points, with a search for the band edges over many further k-points): 16 s on 16 vCPUs (AMD EPYC).", "HSE06+SOC single point with band energies (10 atoms, 64 k-points, bands at 2 k-points): 2.6 min on 32 vCPUs (AMD EPYC).", "r²SCAN single point, 2 runs (10 atoms): 10 s (32 k-points) and 22 s (350 k-points) on 4 vCPUs (AMD EPYC).", "r²SCAN single point with band energies (10 atoms, 180 k-points, bands at 109 k-points): 12 s on 16 vCPUs (AMD EPYC).", "Together these used 1.7 vCPU-hours."]}}